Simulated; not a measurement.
{"material": "amorphous SiO₂/largely crystalline HfO₂ with an oxide layer of 75% Nb and 25% Li", "family": "dipole layers between amorphous silica and largely crystalline hafnia", "design": {"dopant": "Li", "codopant": "Nb", "share": 75}, "added_cations_1e14_per_cm2": {"Li": 1.81, "Nb": 5.44}, "method": "Learned potentials made this structure. NEP89 quenched the two films, and PET-MAD relaxed them, and then, with every mass set to 25 u, melted the middle of the stack at 5000 K, held it at 3200 K for 4.5 ps, cooled it to 1400 K in 9 ps and then to 100 K, and relaxed it. r²SCAN at 500 eV (PAW, Γ point, dipole correction) then relaxed it for up to 12 steps, towards 0.12 eV/Å. Atoms tagged 0 stayed where the potentials put them, and those tagged 2 moved as one body. The undoped stacks' and crystalline oxides' values were calculated beforehand in the DFT code, with the same PAW files. A threshold shift is the vacuum step of a blank, which is the same stack with a layer of HfO₂, less this stack's.", "check_against_measurements": "This method missed its check: for six elements, differences between mean shifts were 0.32 V off, where 0.25 was allowed and predicting no change gives 0.44. That supports a large change's direction, and not its size. The other quantities are unchecked. No measured shift was compared for Li. No measured shift was compared for Nb.", "limits": "There is no silicon channel, gate metal or fixed charge, and the layer was put at the interface by hand. The potentials have no explicit long-range electrostatics. PET-MAD's energies favour large dipoles more than r²SCAN's do, so it probably exaggerates differences between layers. The slab's free faces can set its gap. The melt's height is fixed by an assumed volume for each oxide, which the added thickness mostly repeats.", "note": "This is one small glass. Its step scatters from glass to glass by 0.6 to 1.2 V, depending on the layer, so only the mean of many is a prediction. A state's shares are as the DFT code divides it among the atoms, and another division would give other shares.", "zero_of_the_shifts": "The blank only adds HfO₂ to HfO₂, which should shift nothing, yet its vacuum step lies 0.26 ± 0.05 V from that of the stack with no layer, for an unknown cause. So the zero of these shifts is unsure by about that much, and those from the blank were mostly more negative than the measured ones.", "threshold_shift_of_all_cells_V": {"mean": -0.38, "standard_error": 0.066, "cells": 128, "mean_from_the_stack_with_no_layer": -0.116}, "r2SCAN": {"vacuum_step_hafnia_less_silica_eV": -1.574, "slab_gap_eV": 3.625, "highest_filled_state_shares": {"Si": 0.03, "O": 0.95, "Hf": 0.0, "Li": 0.01, "Nb": 0.01}, "lowest_empty_state_shares": {"Si": 0.0, "O": 0.32, "Hf": 0.05, "Li": 0.0, "Nb": 0.62}, "threshold_shift_V": 0.178, "largest_force_left_eV_per_angstrom": 0.104, "dopants": {"Li": {"effective_coordination_number": 3.4, "oxygen_bond_angstrom": 1.983, "share_of_its_oxygens_on_Si": 0.25, "share_of_its_oxygens_on_Hf": 0.62}, "Nb": {"effective_coordination_number": 4.6, "oxygen_bond_angstrom": 1.908, "share_of_its_oxygens_on_Si": 0.21, "share_of_its_oxygens_on_Hf": 0.58}}, "Si_O_Si_bridges": 45, "oxygens_on_one_Si": 6, "O_O_bonds": 0}, "structure_from_the_learned_potentials": {"cell_angstrom": [10.5, 10.5, 29.0], "elements": "Si O O Si O O O O O O O O O O Si O O O O Si O Si O Si O O O Si O O Si O Si Si O O O O O Si O O Si Si Si Si Si O O O O O O Si Si O O O Si Si Si Si O O O O O O Si Si O O O O Hf O O Hf Hf O O Hf O O O O O Hf Hf O O Hf Hf O O Hf O O O O O Hf O O O Hf Hf Hf O O Hf O O O Hf O O O O O O O O Hf O Hf Hf Hf Hf O O O O O O O O Hf Hf Hf Hf O O O O O Li Nb Nb Nb O O O Nb O O Nb O Nb O O O O O O Li O O", "tags": "100111110011010010000000101011011001100100010100000110010011110011111001221221222221111112221121211121212221121212221122112211212111221212221111111111111111111111111111", "positions_angstrom": [[6.062, 5.554, 9.723], [6.033, 1.217, 6.259], [3.886, 8.082, 8.575], [6.92, 4.144, 11.902], [5.013, 1.115, 18.605], [9.435, 6.829, 11.911], [10.045, 0.549, 9.56], [7.548, 6.246, 9.951], [4.447, 2.524, 7.986], [1.002, 2.716, 5.223], [8.509, 4.476, 11.626], [8.426, 1.733, 11.137], [8.086, 0.843, 7.945], [1.417, 8.169, 9.703], [3.244, 1.565, 8.516], [6.092, 9.52, 7.792], [6.734, 2.793, 12.742], [9.304, 9.105, 7.994], [6.905, 5.936, 5.988], [1.547, 9.244, 5.826], [5.449, 5.414, 8.238], [9.769, 4.477, 8.455], [0.288, 3.91, 7.355], [2.596, 6.413, 5.949], [1.021, 1.962, 15.295], [10.462, 9.365, 5.547], [7.876, 9.571, 10.164], [6.982, 0.121, 6.962], [6.389, 5.457, 12.703], [6.183, 4.093, 10.446], [2.14, 1.703, 5.837], [10.14, 5.425, 9.754], [5.543, 6.755, 12.186], [4.805, 9.402, 8.762], [7.857, 9.764, 5.893], [9.298, 3.106, 9.174], [2.198, 7.652, 11.993], [8.753, 5.523, 7.765], [1.642, 5.239, 5.351], [7.687, 1.473, 12.541], [5.622, 3.816, 6.087], [9.032, 7.354, 5.93], [8.516, 5.862, 6.201], [9.736, 1.989, 10.255], [4.952, 2.414, 6.435], [1.996, 1.439, 11.307], [9.152, 8.893, 6.359], [4.192, 6.049, 5.93], [2.104, 0.169, 5.285], [2.278, 7.878, 5.244], [9.487, 4.816, 5.34], [2.894, 1.93, 10.037], [6.75, 0.164, 12.298], [5.515, 5.344, 6.602], [2.284, 7.912, 8.327], [5.281, 9.562, 10.3], [2.138, 6.531, 7.504], [2.01, 1.713, 7.473], [8.782, 10.246, 8.985], [1.356, 8.802, 11.231], [2.675, 6.511, 13.023], [8.929, 5.853, 10.766], [3.814, 0.082, 8.353], [1.738, 9.137, 7.43], [4.271, 6.829, 13.17], [2.003, 10.309, 11.226], [5.059, 6.444, 10.65], [8.722, 1.356, 13.745], [6.619, 9.469, 11.21], [0.465, 4.179, 5.765], [3.65, 2.209, 5.488], [6.48, 8.098, 12.1], [7.385, 10.079, 23.711], [2.137, 3.068, 23.728], [9.516, 2.244, 15.354], [2.137, 10.072, 23.716], [4.58, 6.565, 23.778], [8.24, 8.974, 19.675], [6.009, 3.068, 22.237], [9.824, 3.072, 23.774], [7.384, 3.075, 23.704], [0.764, 10.073, 22.245], [9.826, 6.575, 23.768], [0.163, 8.48, 14.971], [8.926, 6.435, 14.3], [10.498, 9.049, 12.14], [1.444, 4.79, 18.113], [6.961, 4.873, 19.47], [2.749, 4.983, 19.615], [2.136, 6.575, 23.727], [4.58, 3.062, 23.772], [0.766, 3.074, 22.254], [3.75, 0.142, 17.276], [5.59, 10.251, 16.22], [10.149, 4.822, 21.959], [4.96, 3.118, 17.653], [2.173, 8.32, 21.765], [1.086, 7.768, 17.762], [0.64, 9.949, 20.082], [3.38, 9.432, 19.029], [7.421, 8.322, 21.76], [1.761, 8.322, 19.571], [10.148, 8.324, 21.953], [3.658, 1.978, 16.51], [2.176, 4.825, 21.772], [8.679, 8.323, 23.342], [3.429, 1.315, 23.35], [6.814, 1.42, 19.458], [5.114, 4.364, 16.087], [7.423, 4.83, 21.756], [1.796, 2.882, 17.062], [4.58, 10.065, 23.775], [1.04, 6.41, 20.144], [9.826, 10.073, 23.768], [8.676, 1.323, 23.339], [7.42, 1.323, 21.753], [10.283, 2.435, 17.465], [6.933, 2.786, 18.009], [10.148, 1.326, 21.955], [4.893, 1.316, 21.953], [3.407, 6.923, 19.741], [5.357, 7.864, 17.717], [4.898, 4.819, 21.962], [3.428, 8.315, 23.35], [0.782, 2.88, 20.156], [4.966, 8.166, 19.521], [8.676, 4.822, 23.342], [0.137, 1.352, 19.17], [6.01, 10.068, 22.242], [4.832, 5.036, 18.564], [6.062, 3.142, 20.22], [8.87, 4.524, 19.338], [2.173, 1.327, 21.765], [4.896, 8.316, 21.959], [7.104, 5.665, 17.582], [7.386, 6.574, 23.721], [6.464, 6.725, 15.443], [0.767, 6.573, 22.25], [6.015, 6.569, 22.247], [3.432, 4.816, 23.355], [10.17, 5.787, 18.672], [8.255, 3.845, 15.496], [7.809, 8.947, 17.711], [3.358, 6.699, 16.473], [2.328, 4.941, 12.737], [9.68, 6.026, 16.763], [9.57, 5.12, 13.112], [1.727, 3.431, 13.872], [5.181, 6.141, 16.701], [1.858, 7.803, 15.996], [2.348, 4.087, 15.469], [3.239, 3.165, 18.85], [1.869, 6.781, 14.386], [8.115, 5.629, 15.863], [9.256, 7.402, 19.43], [1.888, 0.997, 18.14], [7.354, 9.749, 16.084], [2.754, 9.382, 15.998], [9.515, 8.141, 13.583], [10.406, 3.682, 13.876], [8.696, 0.48, 19.387], [2.493, 2.021, 12.738], [0.568, 2.24, 11.121], [6.281, 6.702, 20.162], [8.338, 0.751, 16.266], [3.073, 1.563, 19.953], [8.055, 9.051, 14.38], [6.283, 9.816, 20.057]]}, "structure_after_r2SCAN": {"cell_angstrom": [10.5, 10.5, 29.0], "elements": "Si O O Si O O O O O O O O O O Si O O O O Si O Si O Si O O O Si O O Si O Si Si O O O O O Si O O Si Si Si Si Si O O O O O O Si Si O O O Si Si Si Si O O O O O O Si Si O O O O Hf O O Hf Hf O O Hf O O O O O Hf Hf O O Hf Hf O O Hf O O O O O Hf O O O Hf Hf Hf O O Hf O O O Hf O O O O O O O O Hf O Hf Hf Hf Hf O O O O O O O O Hf Hf Hf Hf O O O O O Li Nb Nb Nb O O O Nb O O Nb O Nb O O O O O O Li O O", "tags": "100111110011010010000000101011011001100100010100000110010011110011111001221221222221111112221121211121212221121212221122112211212111221212221111111111111111111111111111", "positions_angstrom": [[6.088, 5.557, 9.714], [6.033, 1.217, 6.259], [3.886, 8.082, 8.575], [7.007, 4.182, 11.898], [5.363, 1.124, 18.401], [9.515, 6.937, 11.795], [10.074, 0.551, 9.542], [7.569, 6.274, 9.921], [4.447, 2.524, 7.986], [1.002, 2.716, 5.223], [8.586, 4.549, 11.613], [8.463, 1.755, 11.125], [8.086, 0.843, 7.945], [1.424, 8.145, 9.696], [3.244, 1.565, 8.516], [6.092, 9.52, 7.792], [6.838, 2.843, 12.764], [9.304, 9.105, 7.994], [6.905, 5.936, 5.988], [1.547, 9.244, 5.826], [5.449, 5.414, 8.238], [9.769, 4.477, 8.455], [0.288, 3.91, 7.355], [2.596, 6.413, 5.949], [1.248, 1.964, 15.167], [10.462, 9.365, 5.547], [7.902, 9.598, 10.169], [6.982, 0.121, 6.962], [6.46, 5.494, 12.686], [6.256, 4.105, 10.447], [2.14, 1.703, 5.837], [10.176, 5.446, 9.718], [5.612, 6.784, 12.171], [4.805, 9.402, 8.762], [7.857, 9.764, 5.893], [9.344, 3.111, 9.202], [2.271, 7.672, 11.977], [8.753, 5.523, 7.765], [1.642, 5.239, 5.351], [7.746, 1.498, 12.539], [5.622, 3.816, 6.087], [9.032, 7.354, 5.93], [8.516, 5.862, 6.201], [9.787, 1.979, 10.263], [4.952, 2.414, 6.435], [2.065, 1.42, 11.278], [9.152, 8.893, 6.359], [4.192, 6.049, 5.93], [2.104, 0.169, 5.285], [2.278, 7.878, 5.244], [9.487, 4.816, 5.34], [2.902, 1.981, 10.013], [6.779, 0.21, 12.29], [5.515, 5.344, 6.602], [2.284, 7.912, 8.327], [5.299, 9.585, 10.297], [2.138, 6.531, 7.504], [2.01, 1.713, 7.473], [8.798, 10.258, 8.977], [1.447, 8.814, 11.189], [2.768, 6.494, 12.955], [8.97, 5.915, 10.714], [3.814, 0.082, 8.353], [1.738, 9.137, 7.43], [4.344, 6.862, 13.166], [2.13, 10.299, 11.154], [5.098, 6.45, 10.65], [8.824, 1.362, 13.709], [6.641, 9.51, 11.204], [0.465, 4.179, 5.765], [3.65, 2.209, 5.488], [6.524, 8.133, 12.081], [7.788, 10.065, 23.549], [2.54, 3.054, 23.566], [9.73, 2.242, 15.271], [2.54, 10.058, 23.554], [4.983, 6.551, 23.615], [8.63, 8.985, 19.546], [6.412, 3.054, 22.074], [10.227, 3.058, 23.612], [7.787, 3.061, 23.542], [1.167, 10.059, 22.082], [10.229, 6.561, 23.606], [0.389, 8.557, 14.882], [9.212, 6.452, 14.188], [10.61, 9.131, 12.084], [1.798, 4.796, 17.932], [7.308, 4.839, 19.274], [3.106, 4.97, 19.438], [2.54, 6.561, 23.564], [4.983, 3.049, 23.61], [1.169, 3.06, 22.091], [4.028, 0.135, 17.105], [5.844, 10.242, 16.073], [10.552, 4.809, 21.797], [5.265, 3.12, 17.449], [2.576, 8.306, 21.602], [1.416, 7.742, 17.63], [1.002, 9.932, 19.929], [3.741, 9.434, 18.869], [7.824, 8.308, 21.597], [2.141, 8.311, 19.422], [10.551, 8.31, 21.791], [3.942, 1.969, 16.339], [2.579, 4.811, 21.609], [9.082, 8.309, 23.179], [3.832, 1.301, 23.187], [7.151, 1.422, 19.248], [5.432, 4.373, 15.897], [7.826, 4.816, 21.593], [2.087, 2.878, 16.897], [4.983, 10.051, 23.613], [1.42, 6.388, 19.983], [10.229, 10.059, 23.605], [9.079, 1.309, 23.176], [7.823, 1.31, 21.591], [10.573, 2.434, 17.354], [7.248, 2.878, 17.864], [10.551, 1.312, 21.792], [5.296, 1.302, 21.791], [3.778, 6.923, 19.576], [5.668, 7.851, 17.536], [5.301, 4.805, 21.8], [3.832, 8.301, 23.188], [1.167, 2.891, 19.99], [5.342, 8.155, 19.347], [9.079, 4.809, 23.179], [0.477, 1.353, 19.042], [6.414, 10.055, 22.08], [5.134, 5.034, 18.36], [6.432, 3.118, 20.071], [9.219, 4.563, 19.164], [2.576, 1.314, 21.603], [5.3, 8.303, 21.797], [7.401, 5.703, 17.42], [7.789, 6.56, 23.558], [6.759, 6.735, 15.282], [1.17, 6.56, 22.088], [6.418, 6.555, 22.085], [3.835, 4.802, 23.193], [10.538, 5.804, 18.499], [8.493, 3.84, 15.399], [8.101, 8.928, 17.614], [3.654, 6.758, 16.226], [2.47, 4.939, 12.583], [9.992, 6.026, 16.609], [9.814, 5.149, 12.978], [1.912, 3.427, 13.751], [5.447, 6.157, 16.504], [2.082, 7.826, 15.842], [2.625, 4.072, 15.313], [3.578, 3.155, 18.678], [1.925, 6.674, 14.316], [8.4, 5.633, 15.743], [9.665, 7.436, 19.26], [2.205, 0.992, 17.995], [7.6, 9.741, 16.006], [3.007, 9.395, 15.833], [9.705, 8.18, 13.512], [10.593, 3.692, 13.792], [9.045, 0.493, 19.222], [2.656, 1.989, 12.675], [0.608, 2.182, 11.168], [6.648, 6.686, 19.987], [8.562, 0.754, 16.231], [3.404, 1.552, 19.76], [8.241, 9.07, 14.292], [6.646, 9.809, 19.896]]}, "run_times": ["melt and quench of 2 cells with the learned potential PET-MAD, 64 runs (168 atoms): 2,368 to 6,025 s each on 4 vCPUs (AMD EPYC, Intel Xeon).", "r²SCAN relaxation, 128 runs (168 atoms): 86 to 1,017 s each on 16 vCPUs (AMD EPYC, Intel Xeon).", "HSE06 single point, 4 runs (168 atoms): 381 to 480 s each on 16 vCPUs (AMD EPYC)."]}